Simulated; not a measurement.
{"formula": "NaTlUCl6", "space_group": "P-31c", "property": "electric field gradients and quadrupole couplings", "method": {"name": "r²SCAN+U (U = 1 eV on uranium)", "program": "dft", "known_error": "In our tests on 74 crystals, none a known magnet or with a U, 83 quadrupole couplings lay typically 10% from the measured ones, but small ones can be far off, and in four salts with nearly degenerate d orbitals Fe's Mössbauer splittings were mostly 1.6 to 3 times too large."}, "notes": ["The gradients are for atoms at rest. Vzz is the tensor's principal value of largest size. A coupling is the size of eQVzz/h, for the isotope's tabulated quadrupole moment Q (Stone, IAEA, INDC(NDS)-0833, 2021).", "Spin–orbit coupling is left out, which can move the gradients at and beside Tl and U. In our tests it moved some heavy elements' by next to nothing, and Bi's in Bi₂Se₃ by over half.", "We haven't compared a gradient at Tl with measurement, so the known error doesn't cover it.", "The gradients are those of the magnetic state, whose order, uneven filling of the orbitals or slight distortion can give a site a gradient or an asymmetry that the structure's symmetry forbids. Where it makes a site's atoms differ, the largest is given. An NQR line leaves out the hyperfine field of that order, which would split it.", "The remaining notes are on the crystal's structure and ground state.", "The ground state's moments on uranium are the spins alone, without the orbital moments that spin–orbit coupling brings. The real moments on uranium, and their order, may be quite different, or they may vanish.", "In our tests on UO₂, CeO₂ and CeF₃, the gap in r²SCAN+U was about 1 to 3 eV too narrow (against the measured gaps in Chen and Kaltsoyannis, J. Phys. Chem. C 126, 11426, 2022; Lukens et al., Chemical Science, 2023; and Itoh et al., Journal of Luminescence, 2009).", "With spin–orbit coupling a gap in r²SCAN+U is usually too narrow, so it needn't be nearer the real one than the gap without.", "r²SCAN+U can choose the wrong magnetic order, or give one to a crystal that really has none."], "caution": "The crystal's structure or ground state is in some doubt; see the notes after the results.", "structure": {"cell": {"a": 7.1, "c": 13.579}, "sites": [["Na", "2c", "1/3", "2/3", 0.25], ["Tl", "2b", 0, 0, 0], ["U", "2d", "2/3", "1/3", 0.25], ["Cl", "12i", 0.0177, 0.377, 0.6374]], "relaxed_in": "r²SCAN+U (U = 1 eV on uranium)", "starting_structure": "a calculated one from the Alexandria database"}, "values": {"sites": {"Na": {"Vzz_1e21_V_per_m2": 0.084, "asymmetry": 0.0, "isotope": "23Na", "quadrupole_coupling_size_MHz": 0.211, "highest_NQR_line_MHz": 0.106}, "Tl": {"Vzz_1e21_V_per_m2": -0.74, "asymmetry": 0.0}, "U": {"Vzz_1e21_V_per_m2": null}, "Cl": {"Vzz_1e21_V_per_m2": 4.0, "asymmetry": 0.62, "Vzz_axis": "towards a neighbouring U", "isotope": "35Cl", "quadrupole_coupling_size_MHz": 7.89, "highest_NQR_line_MHz": 4.19}}}, "ground_state": {"method": "r²SCAN+U", "program": "dft", "energy_above_hull_meV_per_atom": 3, "magnetic_order": "ferromagnetic", "kind_of_order_is_decided_in_this_method": false}, "notes_on_the_results": {"notes": ["In 10²¹ V/m², Vzz comes out as +7.74 (asymmetry 0.00) at U. That isn't given as a value, since the f shell may be partly filled, and this calculation can't be relied on for which of its orbitals are filled.", "By Löwdin's projections, Cl's p orbital along the axis of Vzz holds 1.73 electrons, and the two across it 1.85 each on average. These counts move charge from anions to cations, so they compare only between sites with like neighbours, and to about 0.03 electron. In our tests an imbalance of under 0.2 electron followed the gradient poorly.", "The remaining notes are on the crystal's structure and ground state.", "The magnetic order is undecided, since the lowest states are too close to rank with confidence. The spins lie 7.1 Å or more apart and hardly couple, so they would be paramagnetic at all but the lowest temperatures.", "The gap depends on the order: in r²SCAN+U and on the same k-points, another state, with opposed spins and no net moment, has a gap that is 0.06 eV wider.", "The electrons with a U may settle in several states, and this is the lowest that a search found in this cell."]}, "run_times": {"this_property": ["r²SCAN+U single point with electric field gradients (18 atoms, 75 k-points, spin-polarised): 64 s on 16 vCPUs (Intel Xeon).", "r²SCAN+U single point (18 atoms, 75 k-points, spin-polarised): 16 s on 16 vCPUs (AMD EPYC).", "Together these used 21 vCPU-minutes."]}}